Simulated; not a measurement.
{"formula": "Zr5Al2Te2", "space_group": "Cmce", "property": "relaxed structure and formation energy", "method": {"name": "r²SCAN", "program": "dft", "known_error": "On compounds other than oxides and halides in our tests, it missed measured formation enthalpies by 0.06 eV per atom and volumes by 1.6% on average. Its competing phases and elements may have used any of our builds. Put on one zero, their energies agreed within 0.13 meV per atom in nine of ten, but about one magnetic run in fifty ended in another state."}, "notes": ["A learned potential took the relaxation's first steps, and DFT finished it. No distortion of lower symmetry was looked for, except any that an order of spins or orbitals brings, so the crystal may be unstable against one.", "The values with spin–orbit coupling rest on a further run, with no atom moved. All the others leave it out.", "The hull is built from a list of measured and predicted phases of these elements, in the same method. Most of those were relaxed by a learned potential and then loosely by DFT, which in a few left the potential's cell as it was.", "In our tests the cohesive energies of 22 transition metals missed by 0.4 eV per atom on average, and a compound carries its elements' errors in proportion.", "The states at the Fermi level are averaged over about 0.1 eV.", "A label such as Zr1 counts that element's sites, in the structure's order.", "The formation energy is relative to ω-Zr (lower in r²SCAN than its usual form), fcc Al and trigonal Te.", "Our list of phases has no other structure of this formula, so none was compared."], "structure": {"cell": {"a": 14.483, "b": 7.417, "c": 7.351}, "sites": [["Zr", "4a", 0, 0, 0], ["Zr", "16g", 0.128, 0.1662, 0.3325], ["Al", "8f", 0, 0.1266, 0.6256], ["Te", "8d", 0.2049, 0, 0]], "relaxed_in": "r²SCAN", "before_relaxation": {"source": "a guess, made by putting other elements into another crystal's structure, and relaxing or resizing it with learned potentials", "space_group": "Cmce", "cell": {"a": 14.452, "b": 7.439, "c": 7.379}, "sites": [["Zr", "4a", 0, 0, 0], ["Zr", "16g", 0.1266, 0.1686, 0.3318], ["Al", "8f", 0, 0.1265, 0.6264], ["Te", "8d", 0.2062, 0, 0]]}}, "values": {"formation_energy_eV_per_atom": -0.761, "energy_above_hull_meV_per_atom": 0, "cohesive_energy_eV_per_atom": 5.23, "band_gap_eV": 0.0, "states_at_fermi_level_per_eV_per_atom": 0.42, "unenhanced_sommerfeld_coefficient_mJ_per_K2_per_mol_of_atoms": 1.0, "density_g_per_cm3": 6.44, "volume_Å3_per_atom": 21.93, "magnetic_order": "none", "formation_energy_with_spin_orbit_eV_per_atom": -0.758, "band_gap_with_spin_orbit_eV": 0.0, "states_at_fermi_level_with_spin_orbit_per_eV_per_atom": 0.43, "dimensions_of_bonding": 3, "is_polar": false, "nearest_neighbours_Å": {"Al–Al": 2.63, "Zr–Al": 2.85, "Zr–Te": 2.96}, "neighbours": {"Zr1": "4 Al (2 at 2.91 and 2 at 2.92 Å), 2 Te at 2.97 Å and 8 Zr (4 at 3.31 and 4 at 3.33 Å)", "Zr2": "3 Al (1 at 2.85, 1 at 2.86 and 1 at 2.87 Å), 3 Te (1 at 2.96 and 2 at 2.98 Å) and 5 Zr at 3.31 to 3.74 Å", "Al": "1 Al at 2.63 Å and 8 Zr at 2.85 to 2.92 Å", "Te": "7 Zr (2 at 2.96, 1 at 2.97 and 4 at 2.98 Å)"}, "lowest_mixture_of_other_formulas": [{"formula": "Zr4Al3", "space_group": "P6/mmm", "share_of_atoms": 0.518, "formation_energy_eV_per_atom": -0.512, "structure_is_from": "the Materials Project"}, {"formula": "Zr5Te4", "space_group": "I4/m", "share_of_atoms": 0.333, "formation_energy_eV_per_atom": -0.961, "structure_is_from": "the Materials Project"}, {"formula": "ZrTe", "space_group": "P-6m2", "share_of_atoms": 0.148, "formation_energy_eV_per_atom": -1.039, "structure_is_from": "the Materials Project"}], "energy_above_that_mixture_meV_per_atom": -22}, "notes_on_the_results": {"notes": ["Through its 2 Te, Zr1 shares corners with 12 Zr (Zr–Te–Zr 68 to 144°). Through its 3 Te, Zr2 shares edges with 2 Zr, and corners with 14 Zr (Zr–Te–Zr 68 to 145°). That count leaves out Al.", "The relaxed crystal is itself among the listed phases, one built by analogy with a form of Pr₅Al₂Te₂.", "No lower state came from starting with parallel spins."]}, "run_times": {"relaxation_and_ground_state": ["The learned potential PET-MAD, first guess at the structure, which DFT may not use (18 atoms): 13 s on 4 vCPUs (AMD EPYC).", "r²SCAN single point, 2 runs (18 atoms): 19 s (90 k-points, light settings) and 20 s (3×3×3 k-mesh, spin-polarised) on 4 vCPUs (AMD EPYC).", "r²SCAN single point, 3 runs (18 atoms): from 11 s (90 k-points, spin-polarised, light settings) to 16 s (256 k-points) on 16 vCPUs (AMD EPYC), summing to 39 s.", "r²SCAN relaxation (18 atoms, 90 k-points, 5 steps): 17 s on 16 vCPUs (AMD EPYC).", "r²SCAN single point with band energies (18 atoms, 128 k-points, bands at 127 k-points): 24 s on 16 vCPUs (AMD EPYC).", "r²SCAN single point with density of states (18 atoms, 48 k-points, 384-point k-mesh for the density of states): 14 s on 16 vCPUs (AMD EPYC).", "r²SCAN+SOC single point with density of states (18 atoms, 48 k-points, 384-point k-mesh for the density of states): 47 s on 16 vCPUs (AMD EPYC).", "Together these used 41 vCPU-minutes."]}}